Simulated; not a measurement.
{"formula": "Zr2ZnIn5", "space_group": "Pbam", "property": "optical response and colour of a metal", "method": {"name": "r²SCAN", "program": "dft", "known_error": "In our tests on 21 metals, its reflectance near 633 nm missed the measured one by 4 percentage points in the median, but by 19 to 28 in copper, TiN and AuAl₂, and in an earlier test by 38 in VN."}, "notes": ["The spectrum is that of independent particles, without local fields or spin–orbit coupling. The free electrons' damping isn't calculated, but taken as 0.1 eV. The transitions between bands are smeared by 0.1 eV, and their lifetimes, which would smooth peaks and dips, are left out.", "A reflectance is a flat surface's at normal incidence, and the colour is that of its mirror reflection in daylight. They and ε are means over polarisations. The film is free-standing and has that mean ε, and the sunlight is AM1.5G. The sphere is far smaller than the wavelength, and a value for a range is a mean over photon energy.", "The lowest plasmon is taken as the first energy at which ε₁ rises through zero with an ε₂ under 2, or under 5 if that zero is sharp. The strongest peak of energy loss can lie far higher. Over 8 eV ε₁ often grazes zero, so the plasmon can be many eV wide, and another zero could have counted. Its energy hasn't been tested against measurement."], "structure": {"cell": {"a": 6.22, "b": 12.402, "c": 4.39}, "sites": [["Zr", "4g", 0.2459, 0.3747, 0], ["Zn", "2b", 0, 0, 0.5], ["In", "2d", 0, 0.5, 0.5], ["In", "4g", 0.2387, 0.1195, 0], ["In", "4h", 0.0032, 0.7551, 0.5]], "relaxed_in": "r²SCAN", "starting_structure": "a calculated one from the Alexandria database"}, "values": {"unscreened_plasma_energy_of_free_electrons_eV": 5.24, "least_unscreened_plasma_energy_over_polarisations_eV": 5.11, "polarisation_of_plasmon_and_onset": "none, as they are those of the mean ε", "lowest_plasmon_eV": 13.03, "interband_onset_eV": null, "reflectance_percent": {"450 nm": 59, "550 nm": 58, "633 nm": 52, "650 nm": 51}, "permittivity_at_633_nm": {"ε1": 9.1, "ε2": 23}, "interband_ε2": {"0.5 eV": 52, "0.75 eV": 28, "1 eV": 19, "1.25 eV": 15, "1.5 eV": 13, "2 eV": 23, "3 eV": 14, "5 eV": 13}, "colour_CIELAB": {"L*": 80, "a*": -6, "b*": -2, "C*": 6}, "sunlight_absorbed_by_an_opaque_piece_percent": 40, "daylight_through_a_10_nm_film_percent": 15, "width_of_hyperbolic_range_eV": 0.0, "absorption_of_a_small_sphere_in_water_um2_per_um3": {"400 to 700 nm": 12, "700 to 1350 nm": 7.0}, "mean_interband_ε2_from_800_to_2500_nm": 23}, "ground_state": {"method": "r²SCAN", "program": "dft", "energy_above_hull_meV_per_atom": 35, "magnetic_order": "none"}, "notes_on_the_results": {"notes": ["The free electrons' plasma energy is 5.24 eV (5.4 along a, 5.1 along b and 5.2 along c). The mean ε₁ first rises through zero at 1.45 eV, but with an ε₂ of 14 that is too damped to count as a plasmon. The lowest zero that is sharp, or has little loss, is the plasmon at 13.03 eV.", "Up to 8 eV, the mean ε₂ of the transitions between bands has a local peak of 30 at 2.3 eV. It is already over 1 at 0.3 eV, the lowest energy that is looked at, so no onset is given. A clear window, in which it stays under 1 just above the plasmon, is looked for only where the plasmon lies under 5 eV.", "Between 0.5 and 5 eV, a small sphere of it in water absorbs with its most prominent peak at 1.42 eV, where its cross-section for each volume is 11 μm² per μm³ and ε is −1.5 + 13i. By 5 eV that cross-section has risen further, to 40. The sphere's plasmon needs ε₁ near −3.5 and a small ε₂.", "From 3.60 eV to 3.71 eV, ε₁ is negative for one polarisation and positive for another. But to count as hyperbolic it has to be larger in size than ε₂ in both, and no such range is 0.05 eV wide. Within that stretch it comes nearest at 3.68 eV, where ε is −0.46 + 15i along a, −0.32 + 15i along b and 0.41 + 15i along c."]}, "run_times": {"this_property": ["r²SCAN single point with independent-particle optics (16 atoms, 180 k-points, 90-point k-mesh for the optics, 220 bands, k·p interpolation between the k-points): 3.6 min on 4 vCPUs (AMD EPYC)."]}}